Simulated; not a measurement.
{"defect": "interstitial N", "stack": "amorphous HfO₂ and amorphous SiO₂ between TiN(001) electrodes with 1.7 more O per nm²", "series": ["Interstitial N, in a stack of amorphous HfO₂ and amorphous SiO₂ between TiN(001) electrodes with 1.7 more O per nm², by its depth", "Interstitials at interface 1, in a stack of amorphous HfO₂ and amorphous SiO₂ between TiN(001) electrodes with 1.7 more O per nm², by the element"], "model": "The clean cell has 311 atoms and an area of 116 Å², with sides of 10.8 and 10.8 Å. It repeats the electrode and the oxide with no vacuum, so it's a shorted capacitor with two interfaces, whose outer planes of metal are 23.0 Å apart. The amorphous HfO₂ lies at interface 1 and reaches 12.2 Å from it, and the amorphous SiO₂ at interface 2. The electrode is 5 atomic planes of rock-salt TiN(001). It has r²SCAN's lattice. The oxide has 2 O atoms beyond its formula for each interface. So thin a glass lies partly in layers along the electrodes. The clean stack has fields of its own, which a charged defect feels: its bands fall towards the boundary between the oxides from both sides, by about 1.2 eV through the SiO₂. The learned potential PET-MAD melted the oxide and cooled it over 19 ps to its bulk's density, with springs that kept the electrode whole, the silica fully bonded and the layers from mixing. r²SCAN took the lowest of 3 such stacks, tried 56 local disturbances on it (none of the last round lowered it by over 0.06 eV), and relaxed its atoms and period. It is one model, and a real interface has many structures. A barrier comes from a straight line through the oxide's inner potentials, extended towards the metal, though in a glass they can bend. ", "method": "Plane-wave PAW DFT, with waves that fade out about a cutoff of 510 eV and end at 561, a shifted 2×2×1 k-mesh and 0.2 eV of Gaussian smearing, extrapolated to none. The meta-GGA r²SCAN relaxed all the atoms. The screened hybrid HSE06, the meta-GGA LAK and the GGA PBEsol are single points on its structures. Each functional's last run had a search for lower electronic states, and a free spin unless a note says otherwise. A hybrid gives the oxide the widest gap of these, and is the least suited to the metal. The learned potential PET-MAD tried it in 14 voids of this region, and relaxed 26 more starts around the best. r²SCAN relaxed 6 of the resulting forms. Before r²SCAN's lowest form was chosen, another learned potential relaxed 64 distortions of the best so far, which gave no new form to try. The lattice is the clean stack's. Every formation energy includes r²SCAN's step to a 4×4×1 mesh, which is +0.02 eV. The oxide's band edges are its bulk's in the same functional, lined up by the potential at its inner atoms. A glass's lie in the tails of its bands. The cell is neutral, so any charge on the defect comes from the electrodes, whose Fermi level sets it. Every value is for this cell's 8.6 × 10¹³ defects per cm², with no correction to a lone defect. Inside the oxide that density favours smaller charges, lowers a positive defect's levels and raises a negative one's. No value has vibrations or temperature.", "known_errors": "Against 10 measured barriers for electrons, in stacks with stoichiometric interfaces, HSE06 was 1.34 eV off on average (42% of their size), mostly too low. That failed our check, as it did no better between like cases than predicting no change. Against 8 measured barriers for electrons, in stacks with oxidised interfaces, HSE06 was 0.80 eV off on average (25% of their size), mostly too low. That failed our check, as it did no better between like cases than predicting no change. A defect's shift of the barrier had the measured sign in 9 of 9 cases in HSE06, as a median over sites, though 7 of those medians were under 0.1 eV. No formation energy or size of a shift was checked. Where this model's barriers differ from a real gate's, a defect inside the oxide can take another charge there, and its energy differs by about its charge times that. In r²SCAN, doubling the cell's area (at one k-point) lowered the formation energies of charged defects inside the oxide by 0.07 to 0.21 eV in HfO₂ (four cases, averaging 3.5% of their mean size) and by 0.4 to 0.5 eV in SiO₂ (three, 23%). It moved two in amorphous Al₂O₃ by −0.1 and +0.7 eV, the second of which had rebuilt the small cell's glass, and two at an interface by up to 0.06 eV. A harder search, from other random starts, agreed within 0.02 eV in 22 of 23 sampled cases, and lowered one O vacancy in a glass by 1.4 eV (23%). Both used only PET-MAD. Further starts from another learned potential lowered 5 of 50 cases by over 0.1 eV, by a median of 0.4 eV (19%) and up to 4.8, and the method says whether this case had those. No search annealed, so a lower form can still be missed, above all in a glass.", "notes": ["In r²SCAN the bonding also changed over 5 Å from the defect (11 bonds), which is particular to this model, and the bands' shifts include that dipole. Atoms there moved by up to 1.0 Å, so in another cell the energy could differ by half an eV or more.", "The barrier's shift is this form's, and not the defect's in general. In r²SCAN another form, in which no atom has left its site, is 2.23 eV higher, and at this cell's density shifts it by −0.05 eV instead of +0.52."], "conventions": "A formation energy exchanges atoms with N₂ molecules. Edges and peaks count from the Fermi level, and the near atoms' places from the defect, with z rising through the oxide from interface 1 to 2. The barrier runs from the Fermi level to the oxide's conduction edge. The bands' shift fades towards a far electrode because the two are shorted. The barrier's shift follows that of the bands back to the nearer interface, and a positive one raises the electrode's effective work function. A peak is one in the density of Kohn–Sham states on the oxide's atoms near the defect, between −5 and +2.8 eV, and isn't a charge transition level. An orbital of both spins that lay wholly on those atoms would count as two states.", "formation_energy_eV": {"HSE06": -1.31, "LAK": -1.75, "r²SCAN": -1.44, "PBEsol": -0.84}, "shift_of_that_barrier_eV": {"HSE06": 0.55, "LAK": 0.54, "r²SCAN": 0.52, "PBEsol": 0.46}, "agreement_of_the_functionals": {"formation_energy": "the same sign in all, with a spread of 0.91 eV, or 68% of its mean size", "shift_of_the_barrier": "the same sign in all, with a spread of 0.09 eV, or 17% of its mean size"}, "relaxed_structure": {"r²SCAN": {"bonds_angstrom": {"N312": {"Ti129": 1.88, "Hf201": 2.1, "Hf199": 2.12}}, "new_bonds_between_host_atoms_angstrom": {"Hf136–O197": 2.54, "O142–Hf172": 2.77, "O142–Hf204": 2.76, "O150–Hf220": 2.16, "O154–Hf218": 2.39, "O175–Hf200": 2.05, "Hf182–O183": 2.7, "Hf182–O288": 2.2}, "broken_bonds_angstrom": {"N111–Hf199": 2.99, "O134–Hf220": 3.15, "Hf136–O142": 3.56, "O144–Hf182": 2.86, "O146–Hf182": 3.05, "O175–Hf201": 4.26, "O183–Hf200": 3.49, "O203–Hf204": 3.21}, "largest_move_of_a_host_atom_angstrom": {"within 5 Å": 2.44, "beyond": 1.05}, "near_atoms_angstrom": {"N312": [0.0, 0.0, 0.0], "Ti129": [0.29, -0.16, -1.85], "Hf201": [-0.1, 2.09, 0.19], "Hf199": [-1.69, -1.02, 0.75], "O203": [-0.33, 1.59, 2.12], "O175": [-0.43, -1.62, 2.26], "N122": [-0.14, 1.99, -2.06], "N111": [-1.77, -0.51, -2.2], "Hf137": [0.85, 0.11, 2.77], "O224": [-1.31, -2.7, -0.25], "O213": [-2.34, 2.0, -0.04], "O308": [1.87, 2.52, -0.13], "N127": [0.75, -2.14, -2.2], "N121": [2.35, 0.3, -2.16], "O233": [-2.76, 0.41, 1.92], "Ti116": [-2.24, 1.61, -2.18], "O155": [2.75, 1.12, 1.95]}}}, "other_minima_without_the_electronic_search": {"r²SCAN": [{"eV_higher": 2.23, "bonded_to": "two Hf, two Ti and one N"}, {"eV_higher": 3.08, "bonded_to": "two Ti, one Hf and one N"}, {"eV_higher": 3.47, "bonded_to": "two Ti, one Hf and one N"}]}, "electrons": {"HSE06": {"oxide_edges_nearest_the_defect_in_the_clean_stack_eV": {"valence": -4.18}, "those_edges_as_the_layer_of_defects_shifts_them_eV": {"valence": -3.75, "conduction": 1.81}, "peaks_that_it_adds_in_that_gap": [{"eV": -3.23, "state": "filled", "states_on_the_near_atoms": 1.3, "mostly_on": ["N312", "O203"]}], "bader_electrons_gained_by_the_electrode": -1.35, "bader_charges": {"N312": -1.66, "Ti129": 2.05, "Hf201": 2.64, "Hf199": 2.71}, "their_changes_from_the_clean_stack": {"Ti129": 0.17, "Hf201": 0.01, "Hf199": 0.01}, "spin_on_the_near_atoms_muB": 0.0, "shift_of_the_oxide's_bands_eV_by_distance_from_that_interface": {"5 Å": 0.5, "8 Å": 0.47, "11 Å": 0.44, "15 Å": 0.37, "19 Å": 0.13}}, "LAK": {"oxide_edges_nearest_the_defect_in_the_clean_stack_eV": {"valence": -3.49}, "those_edges_as_the_layer_of_defects_shifts_them_eV": {"valence": -3.07, "conduction": 1.51}, "peaks_that_it_adds_in_that_gap": "none found", "bader_electrons_gained_by_the_electrode": -1.34, "bader_charges": {"N312": -1.67, "Ti129": 2.06, "Hf201": 2.66, "Hf199": 2.72}, "their_changes_from_the_clean_stack": {"Ti129": 0.16, "Hf201": 0.01, "Hf199": 0.02}, "spin_on_the_near_atoms_muB": 0.0, "shift_of_the_oxide's_bands_eV_by_distance_from_that_interface": {"5 Å": 0.49, "8 Å": 0.45, "11 Å": 0.43, "15 Å": 0.36, "19 Å": 0.12}}, "r²SCAN": {"oxide_edges_nearest_the_defect_in_the_clean_stack_eV": {"valence": -3.34}, "those_edges_as_the_layer_of_defects_shifts_them_eV": {"valence": -2.94, "conduction": 1.5}, "peaks_that_it_adds_in_that_gap": "none found", "bader_electrons_gained_by_the_electrode": -1.29, "bader_charges": {"N312": -1.62, "Ti129": 1.99, "Hf201": 2.6, "Hf199": 2.67}, "their_changes_from_the_clean_stack": {"Ti129": 0.16, "Hf201": 0.01, "Hf199": 0.02}, "spin_on_the_near_atoms_muB": 0.0, "shift_of_the_oxide's_bands_eV_by_distance_from_that_interface": {"5 Å": 0.47, "8 Å": 0.43, "11 Å": 0.41, "15 Å": 0.35, "19 Å": 0.12}}, "PBEsol": {"oxide_edges_nearest_the_defect_in_the_clean_stack_eV": {"valence": -2.91}, "those_edges_as_the_layer_of_defects_shifts_them_eV": {"valence": -2.56, "conduction": 1.33}, "peaks_that_it_adds_in_that_gap": [{"eV": -2.42, "state": "filled", "states_on_the_near_atoms": 2.5, "mostly_on": ["N312", "O203", "O175"]}], "bader_electrons_gained_by_the_electrode": -1.2, "bader_charges": {"N312": -1.54, "Ti129": 1.89, "Hf201": 2.48, "Hf199": 2.55}, "their_changes_from_the_clean_stack": {"Ti129": 0.15, "Hf201": 0.01, "Hf199": 0.02}, "spin_on_the_near_atoms_muB": 0.0, "shift_of_the_oxide's_bands_eV_by_distance_from_that_interface": {"5 Å": 0.43, "8 Å": 0.38, "11 Å": 0.37, "15 Å": 0.31, "19 Å": 0.1}}}, "run_times": ["survey of an interstitial's places with the learned potential PET-MAD (312 atoms): 269 s on 16 vCPUs (AMD EPYC).", "search of the defect's forms with the learned potential PET-MAD (312 atoms): 644 s on 16 vCPUs (AMD EPYC).", "relaxation with r²SCAN, 8 runs (311 to 312 atoms): 142 to 1,126 s each on 16 vCPUs (AMD EPYC, Intel Xeon).", "single point with r²SCAN, 4 runs (311 to 312 atoms): 463 to 1,143 s each on 32 vCPUs (AMD EPYC).", "relaxations with a learned potential, and not DFT (312 atoms): 13 s on one shared H100.", "single point with HSE06 (311 atoms): 339 s on one H100.", "single point with HSE06 (312 atoms): 314 s on one H200.", "single point with LAK, 2 runs (311 to 312 atoms): 738 to 1,455 s each on 32 vCPUs (AMD EPYC, Intel Xeon).", "single point with PBEsol, 2 runs (311 to 312 atoms): 500 to 653 s each on 32 vCPUs (AMD EPYC)."]}